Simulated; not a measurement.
{"formula": "Ca8N4S", "space_group": "F-43m", "property": "electric field gradients and quadrupole couplings", "method": {"name": "r²SCAN", "program": "dft", "known_error": "In our tests on 74 crystals, 83 quadrupole couplings of various elements lay typically 10% from the measured ones, and within 25% four times in five, though small ones can be far off."}, "notes": ["The gradients are for atoms at rest. Vzz is the tensor's principal value of largest size. A coupling is the size of eQVzz/h, for the isotope's tabulated quadrupole moment Q (Stone, IAEA, INDC(NDS)-0833, 2021). A site's number counts its element's sites in the structure's order."], "values": {"sites": {"Ca1": {"Vzz_1e21_V_per_m2": -0.46, "asymmetry": 0.0, "isotope": "43Ca", "quadrupole_coupling_size_MHz": 0.452, "highest_NQR_line_MHz": 0.097}, "Ca2": {"Vzz_1e21_V_per_m2": 0.33, "asymmetry": 0.0, "isotope": "43Ca", "quadrupole_coupling_size_MHz": 0.323, "highest_NQR_line_MHz": 0.069}, "N": {"Vzz_1e21_V_per_m2": -0.92, "asymmetry": 0.0, "Vzz_axis": "along ⟨111⟩", "isotope": "14N", "quadrupole_coupling_size_MHz": 0.455, "highest_NQR_line_MHz": 0.341}, "S": {"Vzz_1e21_V_per_m2": 0.0}}}, "structure": {"cell": {"a": 10.53}, "sites": [["Ca", "16e", 0.1445, 0.1445, 0.1445], ["Ca", "16e", 0.6082, 0.6082, 0.6082], ["N", "16e", 0.376, 0.376, 0.376], ["S", "4a", 0, 0, 0]], "relaxed_in": "r²SCAN", "starting_structure": "a calculated one from the Alexandria database"}, "ground_state": {"method": "r²SCAN", "program": "dft", "energy_above_hull_meV_per_atom": 55, "magnetic_order": "none"}, "notes_on_the_results": {"notes": ["Among the atoms of N, Vzz lies along 4 different directions.", "By Löwdin's projections, N's p orbital along the axis of Vzz holds 1.46 electrons, and the two across it 1.46 each on average. These counts move charge from anions to cations, so they compare only between sites with like neighbours, and to about 0.03 electron. In our tests an imbalance of under 0.2 electron followed the gradient poorly.", "The remaining notes are on the crystal's structure and ground state.", "At its size, the gap in r²SCAN is typically 20 to 40% too narrow, by our tests, and can be under half the real one."]}, "run_times": {"this_property": ["r²SCAN single point with electric field gradients (13 atoms, 5×5×5 k-mesh): 7 s on 4 vCPUs (AMD EPYC).", "r²SCAN single point (13 atoms, 5×5×5 k-mesh): 12 s on 4 vCPUs (AMD EPYC).", "Together these used 76 vCPU-seconds."]}}